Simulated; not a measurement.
{"formula": "Ba2BiFeSe5", "space_group": "Pnma", "property": "orbital make-up of the electronic states", "method": {"name": "r²SCAN+rVV10, with Löwdin's projections of the states", "program": "our DFT code", "known_error": "In our tests on 61 crystals, our DFT code and VASP agreed within 0.05 eV on a centre and 1 point on a share nine times in ten, but another choice of orbitals often changes a share by 10 to 60% of itself, and typically moves a centre by 0.1 eV, or by 0.3 for an early metal's d and 0.7 for a metal's p."}, "notes": ["Our DFT code projects the states on free atoms' orbitals, made orthogonal by Löwdin's method, and our own script averages over energy, so counts and shares are approximate.", "A shell's centre is the mean energy of the middle 80% of its filled states, over all its element's atoms, and its marks are the means around their 10% and 90% points. Its count includes its share of the bonds, so a formally empty shell has one too.", "Energies are from the valence-band top, and states are counted down to −12 eV, or −17 for Ba 5p, Bi 6s, Bi 6p and Se 4p. A shell may have gaps between its marks, so its centre is a mean and needn't be a level. Weight in a distant band can pull a mark far out, and the centre too.", "The shares of the highest filled and the lowest empty state are means over any states that are degenerate with them. Those within 0.3 eV can differ, since a flatter band nearby can outweigh that state.", "The rest of the states lies in shells that aren't named, such as most elements' outer s, or in no orbital, as between the atoms. Most metals' empty p shells aren't projected on, so their neighbours' counts and shares take in part of that weight.", "The empty d shell of Ba is projected on for the shares, and not for the counts.", "The d shell of Ba is wide enough to take in part of the neighbours' states, so its weight in the filled states can be too high.", "These states are calculated without spin–orbit coupling, which would split Ba 5p, Bi 6p and Se 4p.", "The remaining notes are on the crystal's structure and ground state.", "Without a U, the gap in r²SCAN+rVV10 of a compound with moments on an open d shell can be several times too narrow.", "r²SCAN+rVV10 can choose the wrong magnetic order, or give one to a crystal that really has none."], "structure": {"cell": {"a": 12.631, "b": 9.175, "c": 9.185}, "sites": [["Ba", "8d", 0.1761, 0.0089, 0.1157], ["Bi", "4c", 0.4793, 0.25, 0.9724], ["Fe", "4c", 0.4022, 0.25, 0.3293], ["Se", "4c", 0.0052, 0.25, 0.961], ["Se", "4c", 0.2199, 0.25, 0.3857], ["Se", "4c", 0.2802, 0.25, 0.8709], ["Se", "8d", 0.0585, 0.5386, 0.6851]], "relaxed_in": "r²SCAN+rVV10", "starting_structure": "a calculated one from the Materials Cloud three-dimensional crystals database, as copied in the data set Massive Atomic Diversity"}, "values": {"filled_shells": {"Ba 5p": {"electrons_per_atom": 6.0, "centre_eV": -12.46, "lower_mark_eV": -13.1, "upper_mark_eV": -11.6}, "Bi 6s": {"electrons_per_atom": 1.9, "centre_eV": -10.3, "lower_mark_eV": -13.6, "upper_mark_eV": -4.6}, "Bi 6p": {"electrons_per_atom": 2.3, "centre_eV": null, "lower_mark_eV": null, "upper_mark_eV": -1.3}, "Fe 3d": {"electrons_per_atom": 6.3, "centre_eV": -3.66, "lower_mark_eV": -4.6, "upper_mark_eV": -1.1}, "Se 4p": {"electrons_per_atom": 5.0, "centre_eV": -1.88, "lower_mark_eV": -4.0, "upper_mark_eV": -0.6}}, "shares_within_0.3_eV_of_the_valence_band_top_percent": {"Se 4p": 78, "Fe 3d": 11, "Bi 6p": 3, "Ba 5d": 2, "Bi 6s": 2, "the rest": 3}, "shares_within_0.3_eV_of_the_conduction_band_bottom_percent": {"Fe 3d": 63, "Se 4p": 21, "Bi 6p": 7, "Ba 5d": 4, "the rest": 5}, "shares_of_the_highest_filled_state_percent": {"Se 4p": 81, "Fe 3d": 9, "Bi 6p": 3, "Bi 6s": 2, "Ba 5d": 1, "the rest": 3}, "shares_of_the_lowest_empty_state_percent": {"Fe 3d": 52, "Se 4p": 26, "Bi 6p": 12, "Ba 5d": 6, "the rest": 4}}, "ground_state": {"method": "r²SCAN+rVV10", "program": "our DFT code", "energy_above_hull_meV_per_atom": 0, "magnetic_order": "antiferromagnetic"}, "notes_on_the_results": {"notes": ["Part of Bi 6p lies far down, among the s bands, which pull its lower mark down to −10.9 eV, and can pull its centre too, which comes out at −3.77 eV, so neither is given as a value.", "The highest energy at which Ba 5p holds most of the states is −12.22 eV, with no empty range between that and the next filled states."]}, "run_times": {"this_property": ["Our DFT code, r²SCAN+rVV10 single point with density of states, 2 runs (72 atoms, 3×3×3 k-mesh, 96-point k-mesh for the density of states, spin-polarised): 34 to 36 min each on 16 vCPUs (AMD EPYC).", "Of these, the runs added for the analysis of the shells (methods run: r²SCAN+rVV10) used 9.6 vCPU-hours.", "Of these, the runs added for the analysis of the band edges (methods run: r²SCAN+rVV10) used 9.1 vCPU-hours.", "A calculation may also rest on runs that weren't added for it."]}}